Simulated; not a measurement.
{"fragment": "Zn(C2H5)2", "formula": "ZnC4H10", "covered_by": "F*, 12 in the cell, or 11.6 a nm²", "face": "Ir(111)", "about": "Part of a network of reactions for the thermal atomic layer deposition of Ir on itself. The slab was cut from the crystal at rev-vdW-DF2's lattice (a = 3.859 Å), and is 11.1 Å thick, with its lowest 67% of atoms held. In rev-vdW-DF2's tests of this slab with Cl, CO and an adatom, a finer k-mesh than the energies' moved an energy of adsorption by up to 0.02 eV (1.0%), a wider cell (where the site was the same) by 0.05 eV (2.3%), and more held layers by 0.06 eV (2.9%), where the percentages are of those energies' mean size.", "method": "Plane-wave PAW DFT in our DFT code. rev-vdW-DF2 made the structures and vibrations, from starts that learned potentials proposed, and r²SCAN+rVV10, optB88-vdW and RPBE are single points on those structures. optB88-vdW is close kin to rev-vdW-DF2, so their agreement shows little. RPBE has no dispersion, so it binds large fragments too weakly, to the slab and to each other. A star marks what is adsorbed. Energies are electronic, with no zero-point energy unless they say so. PET-MAD ran with D3 dispersion. The slab is Ir96, with its lowest 64 atoms held, in a cell of 1.03 nm² by 30 Å, with a dipole correction. Its k-mesh is 2×2 shifted for structures and 3×3 shifted for energies, which are extrapolated from a Gaussian smearing of 0.2 eV. Each energy had a search for lower electronic states. rev-vdW-DF2's also tested for a magnet, and the other methods have spin only where it found one. In a bond or a structure the slab's atoms are marked (s) and the layer's (l), and z is from the slab's highest atom under the layer alone. Atoms count as bonded within 1.22 times the sum of their covalent radii plus 0.1 Å, and hollows of different stacking aren't told apart. The layer's copies are spectators, and whatever the equation names is added to them. Every structure has that same count, which stay whole on the slab but are arranged anew, and its energy is taken against the layer alone, as its own search arranged it, which needn't be the lowest way. What is added can squeeze the spectators into the rest of a small cell, which can cost more than on a wide face at this coverage. Only a metal atom that is added, bare or in a complex, may bond to spectators, and not if one of its ligands is their like. Any other bond to one counts as another species, and so as another step. Whether such a layer would form, or last at a process's temperature, isn't tested here.", "the_layer_alone_in_rev-vdW-DF2": {"copies_by_their_bonds": {"F to 1 Ir": 12}}, "known_errors": ["Against 9 binding energies of H, O and small molecules on Ru, Rh and Ir, derived from measurements, the mean absolute error was 0.33 eV (29% of the mean size) in rev-vdW-DF2, 0.49 (43%) in r²SCAN+rVV10, 0.33 (29%) in optB88-vdW and 0.29 (25%) in RPBE. In rev-vdW-DF2, all of them were too strong. RPBE's error is mostly that of NH₃ and two alkanes, which it binds too weakly or not at all. In rev-vdW-DF2, 7 differences between them of over 0.2 eV (0.61 on average) were 25% off, and 100% had the right sign. So rev-vdW-DF2 missed our pass mark (0.2 eV and 25%, with differences under 50% off and 85% right in sign). Trends between faces are barely tested. No measured case had a halogen, a precursor or a large ligand, or was on Mo or a compound.", "In all 26 whole reactions that were checked against tabulated enthalpies (of metal halides, carbonyls and RuO₄), all four methods put the way from the gaseous precursor to the film too far uphill, by a mean 1.6 to 1.9 eV a molecule (47% to 57% of the mean size). Their spread doesn't show this error, and how it's shared among the steps is unknown.", "That check is of clean faces. Among spectators only two values were checked, water's binding among O on Ru and CO's barrier to burning among O on Rh (with 0.44 of a layer, against the measured 0.5), and the mean absolute error was 0.18 eV (20% of the mean size) in rev-vdW-DF2, 0.33 (37%) in r²SCAN+rVV10, 0.18 (21%) in optB88-vdW and 0.27 (30%) in RPBE. These are too few for a pass.", "A lower arrangement may exist. A fragment that is no step's reactant has seldom had such a start.", "Of 161 random states and tops on covered faces, a search twice as long from another seed found one lower by over 0.1 eV for 29 (18%), by 1.12 eV at most, and only a higher one for 25. It found one for 1 of the 2 that had none.", "In 14 random cases with no spin in the narrower cells, VASP's r²SCAN+rVV10 gave the saddles' heights over their two ends within 0.008 eV of this program's on average (1.0% of their mean size), and 0.04 eV at worst."], "search": "The learned potential PET-MAD relaxed 56 starts, and then 48 changes to the lowest. The starts brought the free molecule down onto the layer or into a hole in it, or took its poses from the clean face, so a lower form may lie behind a barrier. Some were set aside, as it broke up (43 starts); a spectator rose out of contact with the slab (3 starts). Another learned potential relaxed the lowest again. DFT relaxed 6 of the proposed structures.", "outcome": "No minimum was found in which it and the layer both stay whole, with no bond between them that would count as another species. In rev-vdW-DF2 the lowest of the starts that broke gave Zn(CH3CH2CH2CH3)*.", "run_times": ["a search for a fragment's layers with the learned potential PET-MAD (118 atoms): 2,085 s on 16 vCPUs (AMD EPYC).", "anneals by molecular dynamics, and relaxations with a learned potential, and not DFT (108 atoms): 127 s on one shared H100.", "relaxations with a learned potential, and not DFT, 2 runs (108 to 123 atoms): 1 to 4 s each on one shared H100.", "rev-vdW-DF2 relaxation of a slab in our DFT code, 10 runs (108 to 123 atoms): 71 to 1,314 s each on 16 vCPUs (AMD EPYC, Intel Xeon).", "rev-vdW-DF2 single point on a slab in our DFT code, with a search for lower electronic states, 6 runs (108 to 123 atoms): 63 to 3,075 s each on 16 vCPUs (AMD EPYC, Intel Xeon).", "a search for a fragment's poses with the learned potential PET-MAD (111 atoms): 2,425 s on 16 vCPUs (Intel Xeon).", "a search for a fragment's poses among spectators with the learned potential PET-MAD (123 atoms): 1,419 s on 16 vCPUs (Intel Xeon).", "r²SCAN+rVV10 single point on a slab in our DFT code, with a search for lower electronic states, 2 runs (108 atoms): 402 to 534 s each on 16 vCPUs (Intel Xeon).", "optB88-vdW single point on a slab in our DFT code, with a search for lower electronic states, 2 runs (108 atoms): 103 to 152 s each on 16 vCPUs (AMD EPYC, Intel Xeon).", "RPBE single point on a slab in our DFT code, with a search for lower electronic states, 2 runs (108 atoms): 83 to 189 s each on 16 vCPUs (AMD EPYC, Intel Xeon).", "rev-vdW-DF2 relaxation with a molecule's height held in our DFT code, with the learned potential PET-MAD choosing the steps, 2 runs (123 atoms): 496 to 1,125 s each on 16 vCPUs (Intel Xeon).", "r²SCAN+rVV10 single point on a slab in our DFT code, with a search for lower electronic states (123 atoms): 2,391 s on 32 vCPUs (AMD EPYC).", "optB88-vdW single point on a slab in our DFT code, with a search for lower electronic states (123 atoms): 722 s on 32 vCPUs (AMD EPYC).", "RPBE single point on a slab in our DFT code, with a search for lower electronic states (123 atoms): 555 s on 32 vCPUs (AMD EPYC)."]}